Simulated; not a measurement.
{"formula": "AgMnF6", "space_group": "P-1", "property": "magnetic ground state among collinear orders", "method": {"name": "r²SCAN+U (U = 1.7 eV on Mn)", "program": "dft", "known_error": "On oxides and halides with a U in our tests, it told rightly whether a magnet has a net moment or is an antiferromagnet in 158 of 184, missed measured ordered moments by 0.3 μB on average, and gave an order to 10 of 11 that really have none. Its competing phases and elements may have used one too. Put on one zero, their energies agreed within 0.13 meV per atom in nine of ten, but about one magnetic run in fifty ended in another state."}, "notes": ["The moments are spins alone, and a site's is that within a sphere whose radius is about 0.4 of its atom's shortest bond.", "A label such as F1 counts that element's sites, in the structure's order."], "caution": "Some of these results are doubtful; see the notes after them.", "structure": {"cell": {"a": 4.91, "b": 5.148, "c": 5.296, "alpha": 65.93, "beta": 89.32, "gamma": 59.11}, "sites": [["Ag", "1a", 0, 0, 0], ["Mn", "1f", 0.5, 0, 0.5], ["F", "2i", 0.1194, 0.1549, 0.2704], ["F", "2i", 0.2668, 0.1631, 0.7313], ["F", "2i", 0.4484, 0.4024, 0.2884]], "relaxed_in": "r²SCAN+U (U = 1.7 eV on Mn)", "starting_structure": "a calculated one, made by putting other elements into a structure from the Materials Project or the Crystallography Open Database and relaxing it with the learned potential PET-OMat"}, "values": {"magnetic_order": "ferrimagnetic", "kind_of_order_is_decided_in_this_method": true, "net_moment_μB_per_formula_unit": 2.0, "magnetisation_T": 0.23, "site_moments_μB": {"Ag": -0.6, "Mn": 2.46, "F1": -0.08, "F2": -0.08, "F3": 0.03}, "list_of_orders": [{"order": "the ground state's order (spins opposed in all of the Ag–Mn pairs at 3.61 Å, all at 3.66 Å, all at 3.94 Å and none of the Ag–Ag pairs at 5.03 Å)", "energy_meV_per_magnetic_atom": -15.3}, {"order": "spins opposed in all of the Ag–Mn pairs at 3.61 Å, all at 3.66 Å, none at 3.94 Å and all of the Ag–Ag pairs at 5.03 Å", "energy_meV_per_magnetic_atom": -13.7}, {"order": "spins opposed in half of the Ag–Mn pairs at 3.61 Å, half at 3.66 Å, all at 3.94 Å and half of the Ag–Ag pairs at 5.03 Å", "energy_meV_per_magnetic_atom": -9.0}, {"order": "parallel spins", "energy_meV_per_magnetic_atom": 0}]}, "ground_state": {"method": "r²SCAN+U", "program": "dft", "energy_above_hull_meV_per_atom": 0}, "notes_on_the_results": {"notes": ["By their coarse meshes of k-points, the list's energies can be several meV off.", "Spins are opposed in all of the Ag–Mn pairs at 3.59 Å and in all at 3.63 Å.", "This is the lowest state found from 23 collinear starts. The list's distances and energies, per Ag or Mn atom, are from rougher runs with fewer k-points, on the structure relaxed from parallel spins. With the two compared states relaxed and with the full k-points, this state lies 18.3 meV per Ag or Mn atom below parallel spins. The list leaves out further states, from −8.7 up.", "The crystal has moments on Ag, which has no U, and in our tests on such compounds the gap in r²SCAN+U was typically a third of HSE06's."]}}